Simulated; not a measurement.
{"formula": "CaHfIrO6", "space_group": "P-31c", "property": "band gap", "method": {"name": "HSE06, without phonons or spin–orbit coupling", "program": "dft", "known_error": "In our one test on a magnet of a 4d or 5d metal HSE06's gap was about 2 eV wider than the measured one, and in 44 magnetic insulators of 3d metals it missed by 0.7 eV on average."}, "notes": ["Whether the gap is direct is judged in the zone of the magnetic cell, which is twice as large as the crystal's primitive cell and folds its bands.", "Spin–orbit coupling, which is left out, may change this gap.", "The remaining notes are on the crystal's structure and ground state.", "The magnetic orders were compared without spin–orbit coupling, which is strong on Ir, and can change which is lowest.", "r²SCAN can choose the wrong magnetic order, or give one to a crystal that really has none."], "caution": "The crystal's structure or ground state is in some doubt; see the notes after the results.", "values": {"band_gap_eV": 2.0, "gap_type": "indirect", "least_direct_gap_eV": 2.06, "band_gap_with_spin_orbit_eV": null}, "structure": {"cell": {"a": 5.295, "c": 9.89}, "sites": [["Ca", "2b", 0, 0, 0], ["Hf", "2c", "1/3", "2/3", 0.25], ["Ir", "2d", "2/3", "1/3", 0.25], ["O", "12i", 0.0209, 0.3739, 0.6412]], "relaxed_in": "r²SCAN", "starting_structure": "a calculated one from the Alexandria database"}, "ground_state": {"method": "r²SCAN", "program": "dft", "energy_above_hull_meV_per_atom": 69, "band_gap_eV": 0.82, "band_gap_with_spin_orbit_eV": 0.71, "magnetic_order": "antiferromagnetic", "kind_of_order_is_decided_in_this_method": false}, "notes_on_the_results": {"notes": ["HSE06 with spin–orbit coupling isn't set up here for magnets. The change that the coupling makes in r²SCAN would leave a gap of 1.90 eV, but what it does to this partly filled shell there needn't hold in HSE06.", "The remaining notes are on the crystal's structure and ground state.", "The magnetic order is undecided, since the states that were compared may fill their orbitals differently.", "The ground state's band edges weren't searched for again with spin–orbit coupling, so its gap with that may be too wide."]}, "run_times": {"this_property": ["HSE06 single point with band energies (36 atoms, 16 k-points, bands at 8 k-points, spin-polarised): 88 s on 32 vCPUs (AMD EPYC)."]}}